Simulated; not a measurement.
{"formula": "Pb6S5", "space_group": "C2/m", "property": "surface energy and work function", "of": {"face": "(1 0 -1)", "termination": "Pb6S5, with Pb6S5 at 2.92 Å beneath it as cut"}, "method": {"name": "r²SCAN+rVV10 on a slab", "program": "dft", "known_error": "In our r²SCAN tests, work functions were 0.2 eV too low on average and up to 0.7 (37 faces of 16 crystals), and five elements' mean surface energies within 21% of measurement; compounds' are untested."}, "notes": ["The surface stress is rough: in our test on one face of a metal, it went from 0.8 to 1.9 N/m with the mesh and the thickness.", "The cut breaks 9.8 Pb–S (2.92 to 2.99 Å) bonds per nm², for the two new faces together.", "The slab is bare and stoichiometric. A learned potential (PET-OMat) chose its cut and starting positions, from which r²SCAN+rVV10 relaxed it, with its middle held. A reconstruction may have been missed, and no other thickness was tried.", "The values leave out spin–orbit coupling."], "caution": "Some of these results are doubtful; see the notes after them.", "structure": {"cell": {"a": 7.131, "b": 12.358, "c": 7.203, "beta": 109.28}, "sites": [["Pb", "4i", 0.2595, 0, 0.748], ["Pb", "8j", 0.2384, 0.3404, 0.7402], ["S", "2a", 0, 0, 0], ["S", "4g", 0, 0.3262, 0], ["S", "4h", 0, 0.1658, 0.5]], "relaxed_in": "r²SCAN+rVV10", "starting_structure": "a calculated one from the Alexandria database", "slab": {"atoms": 44, "thickness_A": 11.7, "surface_cell": {"a": 8.3, "b": 12.36, "gamma": 90.0}}}, "values": {"surface_energy_J_per_m2": 0.34, "work_function_eV": 3.62, "tensile_surface_stress_averaged_over_directions_N_per_m": -0.2, "outer_atoms_move_out_from_slab_middle_A": {"Pb": -0.2, "S": {"least": -0.32, "greatest": -0.15}}}, "ground_state": {"method": "r²SCAN+rVV10", "program": "dft", "energy_above_hull_meV_per_atom": 100, "magnetic_order": "none"}, "notes_on_the_results": {"notes": ["The slab has a gap of 0.13 eV, at whose middle the Fermi level is taken.", "The atoms of so soft a crystal can stay where the learned potential left them, with forces under the limit, so the outer atoms' moves are unsure.", "The remaining notes are on the crystal's structure and ground state.", "Spin–orbit coupling takes the ground state's density of states at the Fermi level from 0.05 to 0.11 per eV per atom."]}, "run_times": {"this_property": ["The learned potential PET-OMat, first guess at the structure, which DFT may not use (11 atoms): 12 s on 4 vCPUs (AMD EPYC).", "The learned potential PET-OMat, screening and relaxations of candidate slabs, 3 runs (at most 112 atoms): from 44 s (1 face) to 7.3 min (17 faces) on 16 vCPUs (AMD EPYC), summing to 9.9 min.", "r²SCAN+rVV10 relaxation in a fixed cell, 3 runs (44 atoms, cell with vacuum): from 87 s (16 k-points, 8 steps) to 1.8 min (15 k-points, 10 steps) on 16 vCPUs, summing to 4.8 min.", "r²SCAN+rVV10 single point, 6 runs: from 38 s (11 atoms, 805 k-points) to 76 s (22 atoms, 385 k-points) on 16 vCPUs, summing to 5.3 min.", "r²SCAN+rVV10 single point with band energies, 3 runs (44 atoms, cell with vacuum): from 43 s (35 k-points, bands at 17 k-points) to 2.3 min (30 k-points, bands at 14 k-points) on 16 vCPUs, summing to 4.7 min.", "Together these used 6.6 vCPU-hours.", "These runs were for 3 cuts of its faces together."]}}